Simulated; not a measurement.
{"formula": "Ba2ZnBiP", "space_group": "P2_1/m", "property": "dielectric response", "method": {"name": "r²SCAN perturbation theory for the field, and r²SCAN+rVV10 finite displacements for the vibrations, at 0 K", "program": "dft", "known_error": "In our tests against measurements, in r²SCAN, electronic permittivities of main-group and closed-shell compounds were typically 4% too high (65 crystals), and static ones under 20 were 4% off (85, mostly measured at room temperature)."}, "notes": ["In our tests on crystals that have gaps under 1.5 eV and no Pb or Bi, the electronic permittivity was up to 40% off.", "The indices and the reflectance, at normal incidence, hold well below the gap and above the vibrations, and the polarisability is by Clausius and Mossotti's relation. A single permittivity is a mean over directions, and the single index and the reflectance follow from the mean electronic permittivity. The principal indices are listed lowest first, and the birefringence is their spread.", "Tensors have x along a and y in the plane of a and b, and a Born tensor is that of the atom at its site's listed position, with a row for each direction of the field. An element's sites are numbered in the structure's order.", "The listed frequencies are harmonic, at Γ and transverse, with each degenerate set given once. Stability away from Γ wasn't calculated.", "The remaining notes are on the crystal's structure and ground state.", "Without spin–orbit coupling, the gap in r²SCAN+rVV10 of a compound of Pb, Bi or Po can be far wider than the real one, as it is in PbTe and Bi₂Te₃.", "With spin–orbit coupling a gap in r²SCAN+rVV10 is usually too narrow, so it needn't be nearer the real one than the gap without."], "caution": "Some of these results are doubtful; see the notes after them.", "structure": {"cell": {"a": 7.794, "b": 4.65, "c": 9.96, "beta": 106.88}, "sites": [["Ba", "2e", 0.1984, 0.25, 0.3939], ["Ba", "2e", 0.2322, 0.25, 0.9691], ["Zn", "2e", 0.5236, 0.25, 0.7413], ["Bi", "2e", 0.6783, 0.25, 0.3029], ["P", "2e", 0.8261, 0.25, 0.8261]], "relaxed_in": "r²SCAN+rVV10", "starting_structure": "a calculated one from the Alexandria database"}, "values": {"static_permittivity": 19.1, "electronic_permittivity": 10.4, "ionic_permittivity": 8.67, "refractive_index": 3.23, "principal_refractive_indices": [2.751, 3.146, 3.721], "birefringence": 0.97, "reflectance_below_the_gap": 0.278, "electronic_polarisability_Å3_per_formula_unit": 31.3, "static_permittivity_tensor": [[19.4, 0, 1.8], [0, 23.1, 0], [1.8, 0, 14.8]], "electronic_permittivity_tensor": [[9.41, 0, 0.95], [0, 13.8, 0], [0.95, 0, 8.06]], "born_charges_e": [{"site": "Ba1", "mean": 2.55, "tensor": [[2.4, 0, 0], [0, 2.58, 0], [-0.08, 0, 2.67]]}, {"site": "Ba2", "mean": 2.71, "tensor": [[2.75, 0, 0.16], [0, 2.45, 0], [0.22, 0, 2.92]]}, {"site": "Zn", "mean": 1.45, "tensor": [[1.43, 0, 0.7], [0, 3.0, 0], [0.66, 0, -0.09]]}, {"site": "Bi", "mean": -3.04, "tensor": [[-2.47, 0, -0.19], [0, -4.37, 0], [-0.17, 0, -2.28]]}, {"site": "P", "mean": -3.67, "tensor": [[-4.11, 0, -0.67], [0, -3.66, 0], [-0.63, 0, -3.23]]}], "infrared_active_frequencies_cm-1": [52, 65, 68, 74, 76, 99, 117, 133, 157, 197, 198, 340], "permittivity_that_each_adds": [1.51, 0.57, 1.04, 1.27, 0.02, 0.24, 0.02, 1.31, 0.14, 1.18, 0.82, 0.53], "other_optical_frequencies_cm-1": [39, 44, 50, 57, 61, 77, 78, 85, 97, 109, 134, 151, 198, 199, 351], "highest_polar_longitudinal_frequency_cm-1": 368}, "ground_state": {"method": "r²SCAN+rVV10", "program": "dft", "energy_above_hull_meV_per_atom": 5, "magnetic_order": "none"}, "notes_on_the_results": {"notes": ["The least direct gap is only 0.55 eV in r²SCAN+rVV10, whose gaps are usually too narrow, and spin–orbit coupling is left out, so the electronic permittivity and the figures that follow from it may be far off.", "Of the 8.67 that the ions add to the mean permittivity, 1.51 comes from the vibration at 52 cm⁻¹ (kinetic energy 79% Ba and 18% Bi), 1.31 from that at 133 cm⁻¹ (76% Zn and 24% Bi) and 1.27 from that at 74 cm⁻¹ (57% Ba and 43% Bi). The polar vibrations' mean frequency, weighted by what each adds and taken over inverse squares, is 81 cm⁻¹.", "The lowest optical vibration's kinetic energy is 69% Bi and 25% Ba, and the highest one's 77% P and 23% Zn.", "The structure's symmetry forbids piezoelectricity."]}, "run_times": {"this_property": ["r²SCAN+rVV10 finite-difference Γ-point phonons with their ground state (10 atoms, 120 k-points): 1.8 min on 16 vCPUs (AMD EPYC).", "r²SCAN DFPT permittivity and Born charges with their ground state (10 atoms, 120 k-points, further k-points of its own for the field's response): 2.6 min on 16 vCPUs (AMD EPYC).", "Together these used 71 vCPU-minutes."]}}